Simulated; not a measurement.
{"formula": "Pd7Se4", "space_group": "P2_12_12", "property": "relaxed structure and formation energy", "method": {"name": "r²SCAN", "program": "dft", "known_error": "On compounds other than oxides and halides in our tests, it missed measured formation enthalpies by 0.06 eV per atom and volumes by 1.6% on average. Its competing phases and elements may have used one too. Put on one zero, their energies agreed within 0.13 meV per atom in nine of ten, but about one magnetic run in fifty ended in another state."}, "notes": ["A learned potential took the relaxation's first steps, and DFT finished it. No distortion of lower symmetry was looked for, except any that an order of spins or orbitals brings, so the crystal may be unstable against one.", "The hull is built from a list of measured and predicted phases of these elements, in the same method. Most of those were relaxed by a learned potential and then loosely by DFT, which in a few left the potential's cell as it was.", "In our tests the cohesive energies of 22 transition metals missed by 0.4 eV per atom on average, and a compound carries its elements' errors in proportion.", "The states at the Fermi level are averaged over about 0.1 eV.", "A label such as Pd1 counts that element's sites, in the structure's order.", "The formation energy is relative to fcc Pd (ferromagnetic in r²SCAN, unlike the real metal; the moments lower that metal by about 10 meV per Pd atom) and trigonal Se.", "Our list of phases has no other structure of this formula, so none was compared."], "structure": {"cell": {"a": 7.038, "b": 10.36, "c": 5.3}, "sites": [["Pd", "2a", 0, 0, 0.177], ["Pd", "4c", 0.0865, 0.2263, 0.4935], ["Pd", "4c", 0.1259, 0.6328, 0.8378], ["Pd", "4c", 0.1888, 0.4172, 0.1482], ["Se", "2a", 0, 0, 0.6717], ["Se", "2b", 0, 0.5, 0.4999], ["Se", "4c", 0.1746, 0.7803, 0.1843]], "relaxed_in": "r²SCAN", "before_relaxation": {"source": "a calculated one from the Materials Project", "space_group": "P2_12_12", "cell": {"a": 7.037, "b": 10.366, "c": 5.309}, "sites": [["Pd", "2a", 0, 0, 0.1772], ["Pd", "4c", 0.0862, 0.226, 0.4937], ["Pd", "4c", 0.1257, 0.6325, 0.8387], ["Pd", "4c", 0.1896, 0.4171, 0.1491], ["Se", "2a", 0, 0, 0.6692], ["Se", "2b", 0, 0.5, 0.4999], ["Se", "4c", 0.1749, 0.7801, 0.1839]]}}, "values": {"formation_energy_eV_per_atom": -0.302, "energy_above_hull_meV_per_atom": 0, "cohesive_energy_eV_per_atom": 3.83, "band_gap_eV": 0.0, "states_at_fermi_level_per_eV_per_atom": 0.44, "unenhanced_sommerfeld_coefficient_mJ_per_K2_per_mol_of_atoms": 1.04, "density_g_per_cm3": 9.12, "volume_Å3_per_atom": 17.57, "magnetic_order": "none", "dimensions_of_bonding": 3, "is_polar": false, "nearest_neighbours_Å": {"Pd–Se": 2.41}, "neighbours": {"Pd1": "4 Se (2 at 2.59, 1 at 2.62 and 1 at 2.68 Å) and 6 Pd (2 at 2.92, 2 at 2.95 and 2 at 2.97 Å)", "Pd2": "4 Se (2 at 2.46, 1 at 2.60 and 1 at 2.90 Å) and 4 Pd at 2.77 to 2.95 Å", "Pd3": "2 Se at 2.41 and 2.43 Å (167° apart) and 5 Pd at 2.77 to 2.97 Å", "Pd4": "3 Se (1 at 2.44, 1 at 2.46 and 1 at 2.54 Å) and 4 Pd (1 at 2.79, 2 at 2.81 and 1 at 2.92 Å) [1 more Se at 3.28 Å]", "Se1": "6 Pd at 2.54 to 2.68 Å", "Se2": "6 Pd (2 at 2.43, 2 at 2.44 and 2 at 2.90 Å)", "Se3": "5 Pd (1 at 2.41, 3 at 2.46 and 1 at 2.59 Å)"}, "lowest_mixture_of_other_formulas": [{"formula": "Pd17Se15", "space_group": "Pm-3m", "share_of_atoms": 0.609, "formation_energy_eV_per_atom": -0.375, "structure_is_from": "the Materials Project"}, {"formula": "Pd4Se", "space_group": "P-42_1c", "share_of_atoms": 0.391, "formation_energy_eV_per_atom": -0.174, "structure_is_from": "the Materials Project"}], "energy_above_that_mixture_meV_per_atom": -6}, "measured": ["Measured: density 9.39 g/cm³ (annealed at 405 C)."], "notes_on_the_results": {"notes": ["Through its 2 to 4 Se, each Pd shares edges with 0 to 4 Pd, and corners with 9 to 16 Pd (Pd–Se–Pd 62 to 180°).", "The relaxed crystal is itself among the listed phases, one from the Materials Project, and the Materials Project or the COD lists a sample in its space group.", "No lower state came from starting with parallel spins."]}, "run_times": {"relaxation_and_ground_state": ["The learned potential PET-MAD, first guess at the structure, which DFT may not use (22 atoms): 13 s on 4 vCPUs (Intel Xeon).", "r²SCAN single point, 3 runs (22 atoms): from 47 s (96 k-points, light settings) to 2.2 min (96 k-points, spin-polarised, light settings) on 4 vCPUs (Intel Xeon), summing to 4.3 min.", "r²SCAN single point, 2 runs (22 atoms): 36 s (96 k-points, spin-polarised, light settings) and 41 s (240 k-points) on 16 vCPUs (AMD EPYC).", "r²SCAN relaxation (22 atoms, 108 k-points, 5 steps): 91 s on 4 vCPUs (AMD EPYC 9R45).", "r²SCAN single point with band energies (22 atoms, 120 k-points, bands at 138 k-points): 74 s on 16 vCPUs (AMD EPYC).", "Together these used 64 vCPU-minutes."]}}